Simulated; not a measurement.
{"formula": "Sr6Sc2Al4O15", "space_group": "C2", "property": "point defect", "of": {"defect": "interstitial H"}, "method": {"name": "HSE06 supercell at one k-point, with the atoms held where r²SCAN left them after a search in PBEsol, and corrected for its size", "program": "VASP 6.6.1, with our DFT code for the band gap and the permittivities, and pydefect 0.10.1 for the correction", "known_error": "Hydrogen's levels were 0.09 eV from measured ones on average in eight semiconductors, though in wide gaps it came out deep where a shallow state is also seen."}, "notes": ["Charges from +1 to −1 were calculated, in a supercell of 108 atoms whose images lie 11.7 Å apart. There, at one mean-value k-point, away from Γ, VASP relaxed eleven defect structures with PBEsol, and then, with r²SCAN, the best at each charge that the defect held. A relaxation stops, often at its first step in the second functional, once it is predicted to gain under 4 meV more in the first or 8 meV in the second, and that gain is counted. One that runs out of steps may have up to 50 meV left. The size correction (after Kumagai and Oba) uses a static permittivity of 13.2 to 18.2 by axis.", "Only its likeliest places were calculated, so a lower one may have been missed. Only the nearest neighbours are listed, so longer bonds may be left out.", "The remaining notes are on the crystal's structure and ground state.", "The gap in r²SCAN is typically 20 to 30% too narrow, by our tests."], "caution": "Some of these results are doubtful; see the notes after them.", "values": {"host_band_gap_eV": 5.78, "stable_charges": [1, -1], "transition_levels": [{"charges": "+1/-1", "above_valence_band_eV": 3.66, "below_conduction_band_eV": 2.11}]}, "structure": {"cell": {"a": 17.215, "b": 5.626, "c": 7.559, "beta": 91.33}, "sites": [["Sr", "2a", 0, 0, 0], ["Sr", "2b", 0, 0.9401, 0.5], ["Sr", "4c", 0.1621, 0.5464, 0.9722], ["Sr", "4c", 0.1736, 0.5268, 0.4983], ["Sc", "4c", 0.1583, 0.0263, 0.2489], ["Al", "4c", 0.0153, 0.5007, 0.2283], ["Al", "4c", 0.1923, 0.0352, 0.7552], ["O", "2a", 0, 0.4846, 0], ["O", "4c", 0.0549, 0.2225, 0.2779], ["O", "4c", 0.0707, 0.6064, 0.6894], ["O", "4c", 0.0874, 0.7222, 0.2537], ["O", "4c", 0.1401, 0.03, 0.9535], ["O", "4c", 0.1616, 0.0296, 0.5303], ["O", "4c", 0.2383, 0.3012, 0.2278], ["O", "4c", 0.2472, 0.3006, 0.7664]], "relaxed_in": "r²SCAN", "starting_structure": "a guess, made by putting other elements into another crystal's structure, and relaxing or resizing it with learned potentials"}, "ground_state": {"method": "r²SCAN", "program": "our DFT code", "energy_above_hull_meV_per_atom": 0, "magnetic_order": "none"}, "notes_on_the_results": {"notes": ["VASP then ran HSE06 on three of the defect's structures and on the perfect cell, with the atoms held. Those are the states that were stable in r²SCAN or might become so, and the hybrid hasn't tested any other charge. The valence-band top is the perfect cell's highest level, moved by r²SCAN's step from its k-point to the true top, and the gap of 5.8 eV is HSE06's by our DFT code.", "As the Fermi level rises through the gap, the defect's charge goes from +1 to −1. (+1/−1) lies 3.66 eV above the valence-band top and 2.11 eV below the conduction-band bottom. It takes more than one electron at once (negative U), and there the charge 0 lies 1.56 eV higher.", "Counting from the valence-band top, the study from r²SCAN's energies, in the same gap, has (+1/−1) at 3.54 eV.", "At a charge of +1, it has 1 O at 1.01 Å. At a charge of −1, it has 2 Al at 1.80 to 2.57 Å and 2 Sr at 2.58 to 2.62 Å.", "HSE06 often makes so wide a gap too narrow, by a few tenths of an eV or, in the widest, by over 2 eV, so levels may lie further from one edge or both than is given, and one just inside the true gap may be missed."]}, "run_times": {"this_property": ["Our DFT code, r²SCAN single point (27 atoms, 24 k-points): 25 s on 4 vCPUs (Intel Xeon).", "Our DFT code, HSE06 single point with band energies (27 atoms, 15 k-points, bands at 2 k-points): 97 s on 16 vCPUs (Intel Xeon).", "Our DFT code, r²SCAN single point with band energies (27 atoms, 50 k-points, bands at 4 k-points): 13 s on 16 vCPUs (Intel Xeon).", "Our DFT code, r²SCAN DFPT Γ-point phonons, permittivity and Born charges with their ground state (27 atoms, 24 k-points, further k-points of its own for the field's response): 82 s on 16 vCPUs (Intel Xeon).", "pydefect, finite-size charge corrections, 13 runs: 2 to 4 s each on 4 vCPUs (Intel Xeon), summing to 32 s.", "Its runs, timed or not, include those on the perfect crystal, and the semilocal search for the defect's structures."]}}